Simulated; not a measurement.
{"formula": "Li8TaNb7O24", "space_group": "R3", "property": "shifts of the vibrations at Γ with pressure", "method": {"name": "harmonic modes at Γ, from force constants by perturbation theory in r²SCAN, in cells with 2% less and more volume, with the shape and atoms relaxed", "program": "The DFT code, with our own scripts for the modes and their slopes", "known_error": "In our tests on 14 insulators without moments, half of 62 measured slopes, all under 10 cm⁻¹ per GPa, were met within 0.4, and nine in ten within 1.1."}, "notes": ["A Grüneisen parameter is −d ln ν/d ln V, and a slope is that times the frequency over the bulk modulus, both at zero pressure and 0 K.", "In our tests, two codes' Grüneisen parameters differed by up to 0.15 for lines above 170 cm⁻¹, and mostly by up to 0.4 for those from 90 to 150, and none under 90 was compared. For a line near 90 cm⁻¹ that pressure softens fast, they were −5.9 and −4.4.", "Polar modes are taken at their transverse frequencies.", "The values leave out spin–orbit coupling.", "The remaining notes are on the crystal's structure and ground state.", "In a wide-gap oxide of Ti, V, Nb, Ta, Mo or W, the gap in r²SCAN is typically 0 to 15% below the measured edge of absorption, by our tests."], "values": {"highest_mode_slope_cm-1_per_GPa": 3.0, "highest_mode_gruneisen_parameter": 0.4, "least_gruneisen_parameter_of_modes_from_50_cm-1": -0.6, "modes": [{"frequency_cm-1": 93, "symmetry": "A", "allowed_in": "Raman and infrared", "gruneisen_parameter": 0.4, "slope_cm-1_per_GPa": 0.3, "kinetic_energy_and_motion": "Nb 45%, Ta 40%"}, {"frequency_cm-1": 95, "symmetry": "E", "allowed_in": "Raman and infrared", "gruneisen_parameter": 0.3, "slope_cm-1_per_GPa": 0.2, "kinetic_energy_and_motion": "Ta 44%, Nb 42%"}, {"frequency_cm-1": 107, "symmetry": "E", "allowed_in": "Raman and infrared", "gruneisen_parameter": 0.4, "slope_cm-1_per_GPa": 0.4, "kinetic_energy_and_motion": "Nb 76%, O 19%"}, {"frequency_cm-1": 112, "symmetry": "A", "allowed_in": "Raman and infrared", "gruneisen_parameter": 0.4, "slope_cm-1_per_GPa": 0.4, "kinetic_energy_and_motion": "Nb 79%, O 20%"}, {"frequency_cm-1": 119, "symmetry": "E", "allowed_in": "Raman and infrared", "gruneisen_parameter": -0.5, "slope_cm-1_per_GPa": -0.5, "kinetic_energy_and_motion": "Nb 85%"}, {"frequency_cm-1": 120, "symmetry": "A", "allowed_in": "Raman and infrared", "gruneisen_parameter": -0.6, "slope_cm-1_per_GPa": -0.6, "kinetic_energy_and_motion": "Nb 87%"}, {"frequency_cm-1": 155, "symmetry": "E", "allowed_in": "Raman and infrared", "gruneisen_parameter": 1.3, "slope_cm-1_per_GPa": 1.6, "kinetic_energy_and_motion": "O 65%, Nb 27%"}, {"frequency_cm-1": 165, "symmetry": "E", "allowed_in": "Raman and infrared", "gruneisen_parameter": 0.7, "slope_cm-1_per_GPa": 0.9, "kinetic_energy_and_motion": "Nb 52%, O 29%"}, {"frequency_cm-1": 167, "symmetry": "A", "allowed_in": "Raman and infrared", "gruneisen_parameter": 0.6, "slope_cm-1_per_GPa": 0.9, "kinetic_energy_and_motion": "Nb 57%, O 27%, Li 16%"}, {"frequency_cm-1": 176, "symmetry": "A", "allowed_in": "Raman and infrared", "gruneisen_parameter": 0.02, "slope_cm-1_per_GPa": 0.0, "kinetic_energy_and_motion": "Nb 39%, O 30%, Li 15%"}, {"frequency_cm-1": 181, "symmetry": "E", "allowed_in": "Raman and infrared", "gruneisen_parameter": -0.01, "slope_cm-1_per_GPa": 0.0, "kinetic_energy_and_motion": "Nb 47%, O 36%, Li 16%"}, {"frequency_cm-1": 211, "symmetry": "A", "allowed_in": "Raman and infrared", "gruneisen_parameter": 1.07, "slope_cm-1_per_GPa": 1.9, "kinetic_energy_and_motion": "Nb 50%, O 32%"}, {"frequency_cm-1": 211, "symmetry": "E", "allowed_in": "Raman and infrared", "gruneisen_parameter": 1.03, "slope_cm-1_per_GPa": 1.8, "kinetic_energy_and_motion": "Nb 54%, O 37%"}, {"frequency_cm-1": 217, "symmetry": "A", "allowed_in": "Raman and infrared", "gruneisen_parameter": 1.21, "slope_cm-1_per_GPa": 2.2, "kinetic_energy_and_motion": "Nb 45%, Li 38%, O 16%"}, {"frequency_cm-1": 220, "symmetry": "E", "allowed_in": "Raman and infrared", "gruneisen_parameter": 1.77, "slope_cm-1_per_GPa": 3.3, "kinetic_energy_and_motion": "O 85%"}, {"frequency_cm-1": 220, "symmetry": "A", "allowed_in": "Raman and infrared", "gruneisen_parameter": 1.7, "slope_cm-1_per_GPa": 3.2, "kinetic_energy_and_motion": "O 87%"}, {"frequency_cm-1": 228, "symmetry": "E", "allowed_in": "Raman and infrared", "gruneisen_parameter": 0.38, "slope_cm-1_per_GPa": 0.7, "kinetic_energy_and_motion": "O 48%, Nb 42%"}, {"frequency_cm-1": 247, "symmetry": "A", "allowed_in": "Raman and infrared", "gruneisen_parameter": 0.35, "slope_cm-1_per_GPa": 0.7, "kinetic_energy_and_motion": "O 69%, Nb 19%"}, {"frequency_cm-1": 255, "symmetry": "E", "allowed_in": "Raman and infrared", "gruneisen_parameter": 1.11, "slope_cm-1_per_GPa": 2.4, "kinetic_energy_and_motion": "O 70%, Li 18%"}, {"frequency_cm-1": 256, "symmetry": "A", "allowed_in": "Raman and infrared", "gruneisen_parameter": 0.95, "slope_cm-1_per_GPa": 2.1, "kinetic_energy_and_motion": "O 72%, Li 15%"}, {"frequency_cm-1": 264, "symmetry": "E", "allowed_in": "Raman and infrared", "gruneisen_parameter": 1.28, "slope_cm-1_per_GPa": 2.9, "kinetic_energy_and_motion": "O 81%"}, {"frequency_cm-1": 265, "symmetry": "A", "allowed_in": "Raman and infrared", "gruneisen_parameter": 0.66, "slope_cm-1_per_GPa": 1.5, "kinetic_energy_and_motion": "O 91%"}, {"frequency_cm-1": 266, "symmetry": "E", "allowed_in": "Raman and infrared", "gruneisen_parameter": 1.08, "slope_cm-1_per_GPa": 2.4, "kinetic_energy_and_motion": "O 86%"}, {"frequency_cm-1": 268, "symmetry": "A", "allowed_in": "Raman and infrared", "gruneisen_parameter": 2.42, "slope_cm-1_per_GPa": 5.5, "kinetic_energy_and_motion": "O 47%, Li 46%"}, {"frequency_cm-1": 268, "symmetry": "E", "allowed_in": "Raman and infrared", "gruneisen_parameter": 2.15, "slope_cm-1_per_GPa": 4.9, "kinetic_energy_and_motion": "O 61%, Li 33%"}, {"frequency_cm-1": 276, "symmetry": "A", "allowed_in": "Raman and infrared", "gruneisen_parameter": 3.01, "slope_cm-1_per_GPa": 7.0, "kinetic_energy_and_motion": "Li 73%, O 18%"}, {"frequency_cm-1": 281, "symmetry": "E", "allowed_in": "Raman and infrared", "gruneisen_parameter": 2.78, "slope_cm-1_per_GPa": 6.6, "kinetic_energy_and_motion": "Li 63%, O 34%"}, {"frequency_cm-1": 282, "symmetry": "A", "allowed_in": "Raman and infrared", "gruneisen_parameter": 2.42, "slope_cm-1_per_GPa": 5.8, "kinetic_energy_and_motion": "Li 48%, O 44%"}, {"frequency_cm-1": 292, "symmetry": "A", "allowed_in": "Raman and infrared", "gruneisen_parameter": 1.59, "slope_cm-1_per_GPa": 3.9, "kinetic_energy_and_motion": "O 54%, Li 39%"}, {"frequency_cm-1": 293, "symmetry": "E", "allowed_in": "Raman and infrared", "gruneisen_parameter": 1.29, "slope_cm-1_per_GPa": 3.2, "kinetic_energy_and_motion": "O 74%, Li 19%"}, {"frequency_cm-1": 294, "symmetry": "E", "allowed_in": "Raman and infrared", "gruneisen_parameter": 1.06, "slope_cm-1_per_GPa": 2.6, "kinetic_energy_and_motion": "O 71%, Li 19%"}, {"frequency_cm-1": 295, "symmetry": "A", "allowed_in": "Raman and infrared", "gruneisen_parameter": 1.56, "slope_cm-1_per_GPa": 3.9, "kinetic_energy_and_motion": "O 69%, Li 26%"}, {"frequency_cm-1": 304, "symmetry": "A", "allowed_in": "Raman and infrared", "gruneisen_parameter": 1.94, "slope_cm-1_per_GPa": 5.0, "kinetic_energy_and_motion": "O 55%, Li 32%"}, {"frequency_cm-1": 313, "symmetry": "E", "allowed_in": "Raman and infrared", "gruneisen_parameter": 2.56, "slope_cm-1_per_GPa": 6.8, "kinetic_energy_and_motion": "Li 52%, O 45%"}, {"frequency_cm-1": 314, "symmetry": "A", "allowed_in": "Raman and infrared", "gruneisen_parameter": 2.49, "slope_cm-1_per_GPa": 6.6, "kinetic_energy_and_motion": "Li 51%, O 47%"}, {"frequency_cm-1": 318, "symmetry": "E", "allowed_in": "Raman and infrared", "gruneisen_parameter": 1.66, "slope_cm-1_per_GPa": 4.5, "kinetic_energy_and_motion": "O 52%, Nb 26%, Li 21%"}, {"frequency_cm-1": 328, "symmetry": "A", "allowed_in": "Raman and infrared", "gruneisen_parameter": 2.33, "slope_cm-1_per_GPa": 6.5, "kinetic_energy_and_motion": "Li 70%, O 30%"}, {"frequency_cm-1": 329, "symmetry": "E", "allowed_in": "Raman and infrared", "gruneisen_parameter": 2.3, "slope_cm-1_per_GPa": 6.4, "kinetic_energy_and_motion": "Li 70%, O 30%"}, {"frequency_cm-1": 336, "symmetry": "A", "allowed_in": "Raman and infrared", "gruneisen_parameter": 2.1, "slope_cm-1_per_GPa": 6.0, "kinetic_energy_and_motion": "O 76%, Li 20%"}, {"frequency_cm-1": 338, "symmetry": "E", "allowed_in": "Raman and infrared", "gruneisen_parameter": 1.98, "slope_cm-1_per_GPa": 5.6, "kinetic_energy_and_motion": "O 73%, Li 22%"}, {"frequency_cm-1": 346, "symmetry": "A", "allowed_in": "Raman and infrared", "gruneisen_parameter": 1.9, "slope_cm-1_per_GPa": 5.5, "kinetic_energy_and_motion": "O 92%"}, {"frequency_cm-1": 358, "symmetry": "E", "allowed_in": "Raman and infrared", "gruneisen_parameter": 3.33, "slope_cm-1_per_GPa": 10.1, "kinetic_energy_and_motion": "Li 70%, O 27%"}, {"frequency_cm-1": 362, "symmetry": "E", "allowed_in": "Raman and infrared", "gruneisen_parameter": 2.44, "slope_cm-1_per_GPa": 7.5, "kinetic_energy_and_motion": "Li 50%, O 48%"}, {"frequency_cm-1": 364, "symmetry": "A", "allowed_in": "Raman and infrared", "gruneisen_parameter": 2.11, "slope_cm-1_per_GPa": 6.5, "kinetic_energy_and_motion": "O 54%, Li 44%"}, {"frequency_cm-1": 367, "symmetry": "E", "allowed_in": "Raman and infrared", "gruneisen_parameter": 2.47, "slope_cm-1_per_GPa": 7.6, "kinetic_energy_and_motion": "O 57%, Li 40%"}, {"frequency_cm-1": 367, "symmetry": "A", "allowed_in": "Raman and infrared", "gruneisen_parameter": 2.42, "slope_cm-1_per_GPa": 7.5, "kinetic_energy_and_motion": "O 57%, Li 40%"}, {"frequency_cm-1": 372, "symmetry": "E", "allowed_in": "Raman and infrared", "gruneisen_parameter": 3.41, "slope_cm-1_per_GPa": 10.7, "kinetic_energy_and_motion": "Li 77%, O 18%"}, {"frequency_cm-1": 373, "symmetry": "A", "allowed_in": "Raman and infrared", "gruneisen_parameter": 2.83, "slope_cm-1_per_GPa": 8.9, "kinetic_energy_and_motion": "O 62%, Li 37%"}, {"frequency_cm-1": 376, "symmetry": "E", "allowed_in": "Raman and infrared", "gruneisen_parameter": 2.89, "slope_cm-1_per_GPa": 9.2, "kinetic_energy_and_motion": "O 57%, Li 42%"}, {"frequency_cm-1": 392, "symmetry": "A", "allowed_in": "Raman and infrared", "gruneisen_parameter": 2.17, "slope_cm-1_per_GPa": 7.2, "kinetic_energy_and_motion": "O 82%, Li 15%"}, {"frequency_cm-1": 393, "symmetry": "E", "allowed_in": "Raman and infrared", "gruneisen_parameter": 2.19, "slope_cm-1_per_GPa": 7.2, "kinetic_energy_and_motion": "O 81%, Li 16%"}, {"frequency_cm-1": 401, "symmetry": "A", "allowed_in": "Raman and infrared", "gruneisen_parameter": 1.49, "slope_cm-1_per_GPa": 5.1, "kinetic_energy_and_motion": "O 65%, Nb 27%"}, {"frequency_cm-1": 415, "symmetry": "A", "allowed_in": "Raman and infrared", "gruneisen_parameter": 1.69, "slope_cm-1_per_GPa": 5.9, "kinetic_energy_and_motion": "O 45%, Li 39%, Nb 16%"}, {"frequency_cm-1": 420, "symmetry": "E", "allowed_in": "Raman and infrared", "gruneisen_parameter": 1.55, "slope_cm-1_per_GPa": 5.5, "kinetic_energy_and_motion": "O 48%, Li 37%"}, {"frequency_cm-1": 429, "symmetry": "E", "allowed_in": "Raman and infrared", "gruneisen_parameter": 0.97, "slope_cm-1_per_GPa": 3.5, "kinetic_energy_and_motion": "O 88%"}, {"frequency_cm-1": 430, "symmetry": "A", "allowed_in": "Raman and infrared", "gruneisen_parameter": 1.0, "slope_cm-1_per_GPa": 3.6, "kinetic_energy_and_motion": "O 80%"}, {"frequency_cm-1": 437, "symmetry": "E", "allowed_in": "Raman and infrared", "gruneisen_parameter": 0.87, "slope_cm-1_per_GPa": 3.2, "kinetic_energy_and_motion": "O 87%"}, {"frequency_cm-1": 442, "symmetry": "A", "allowed_in": "Raman and infrared", "gruneisen_parameter": 0.85, "slope_cm-1_per_GPa": 3.2, "kinetic_energy_and_motion": "O 64%, Li 18%"}, {"frequency_cm-1": 447, "symmetry": "E", "allowed_in": "Raman and infrared", "gruneisen_parameter": 0.88, "slope_cm-1_per_GPa": 3.3, "kinetic_energy_and_motion": "O 62%, Nb 20%, Li 17%"}, {"frequency_cm-1": 457, "symmetry": "A", "allowed_in": "Raman and infrared", "gruneisen_parameter": 0.8, "slope_cm-1_per_GPa": 3.1, "kinetic_energy_and_motion": "O 71%, Li 18%"}, {"frequency_cm-1": 502, "symmetry": "E", "allowed_in": "Raman and infrared", "gruneisen_parameter": 1.07, "slope_cm-1_per_GPa": 4.5, "kinetic_energy_and_motion": "O 48%, Nb 26%, Li 23%"}, {"frequency_cm-1": 505, "symmetry": "A", "allowed_in": "Raman and infrared", "gruneisen_parameter": 1.06, "slope_cm-1_per_GPa": 4.5, "kinetic_energy_and_motion": "O 46%, Nb 29%, Li 24%"}, {"frequency_cm-1": 564, "symmetry": "E", "allowed_in": "Raman and infrared", "gruneisen_parameter": 0.74, "slope_cm-1_per_GPa": 3.5, "kinetic_energy_and_motion": "O 94%; stretches Nb–O"}, {"frequency_cm-1": 565, "symmetry": "A", "allowed_in": "Raman and infrared", "gruneisen_parameter": 0.6, "slope_cm-1_per_GPa": 2.9, "kinetic_energy_and_motion": "O 92%; stretches Nb–O"}, {"frequency_cm-1": 572, "symmetry": "E", "allowed_in": "Raman and infrared", "gruneisen_parameter": 0.74, "slope_cm-1_per_GPa": 3.6, "kinetic_energy_and_motion": "O 94%; stretches Nb–O"}, {"frequency_cm-1": 575, "symmetry": "A", "allowed_in": "Raman and infrared", "gruneisen_parameter": 0.82, "slope_cm-1_per_GPa": 4.0, "kinetic_energy_and_motion": "O 96%; stretches Nb–O"}, {"frequency_cm-1": 581, "symmetry": "E", "allowed_in": "Raman and infrared", "gruneisen_parameter": 0.72, "slope_cm-1_per_GPa": 3.5, "kinetic_energy_and_motion": "O 94%; stretches Nb–O"}, {"frequency_cm-1": 587, "symmetry": "A", "allowed_in": "Raman and infrared", "gruneisen_parameter": 0.35, "slope_cm-1_per_GPa": 1.7, "kinetic_energy_and_motion": "O 94%; stretches Nb–O"}, {"frequency_cm-1": 597, "symmetry": "E", "allowed_in": "Raman and infrared", "gruneisen_parameter": 0.3, "slope_cm-1_per_GPa": 1.5, "kinetic_energy_and_motion": "O 94%; stretches Nb–O"}, {"frequency_cm-1": 626, "symmetry": "A", "allowed_in": "Raman and infrared", "gruneisen_parameter": 0.15, "slope_cm-1_per_GPa": 0.8, "kinetic_energy_and_motion": "O 97%; stretches Nb–O"}, {"frequency_cm-1": 667, "symmetry": "E", "allowed_in": "Raman and infrared", "gruneisen_parameter": 0.55, "slope_cm-1_per_GPa": 3.1, "kinetic_energy_and_motion": "O 85%; stretches Nb–O"}, {"frequency_cm-1": 693, "symmetry": "E", "allowed_in": "Raman and infrared", "gruneisen_parameter": 0.49, "slope_cm-1_per_GPa": 2.9, "kinetic_energy_and_motion": "O 81%, Nb 16%; stretches Nb–O"}, {"frequency_cm-1": 704, "symmetry": "A", "allowed_in": "Raman and infrared", "gruneisen_parameter": 0.45, "slope_cm-1_per_GPa": 2.7, "kinetic_energy_and_motion": "O 79%, Nb 19%; stretches Nb–O"}, {"frequency_cm-1": 855, "symmetry": "E", "allowed_in": "Raman and infrared", "gruneisen_parameter": 0.43, "slope_cm-1_per_GPa": 3.1, "kinetic_energy_and_motion": "O 93%; stretches Nb–O"}, {"frequency_cm-1": 856, "symmetry": "A", "allowed_in": "Raman and infrared", "gruneisen_parameter": 0.43, "slope_cm-1_per_GPa": 3.1, "kinetic_energy_and_motion": "O 93%; stretches Nb–O"}, {"frequency_cm-1": 872, "symmetry": "E", "allowed_in": "Raman and infrared", "gruneisen_parameter": 0.39, "slope_cm-1_per_GPa": 2.9, "kinetic_energy_and_motion": "O 97%; stretches Nb–O"}, {"frequency_cm-1": 872, "symmetry": "A", "allowed_in": "Raman and infrared", "gruneisen_parameter": 0.42, "slope_cm-1_per_GPa": 3.1, "kinetic_energy_and_motion": "O 97%; stretches Nb–O"}, {"frequency_cm-1": 893, "symmetry": "A", "allowed_in": "Raman and infrared", "gruneisen_parameter": 0.4, "slope_cm-1_per_GPa": 3.0, "kinetic_energy_and_motion": "O 99%; stretches Nb–O"}], "bulk_modulus_GPa": 118, "percent_change_of_axes_for_1_percent_of_volume": {"a": 0.37, "c": 0.27}}, "structure": {"cell": {"a": 10.274, "c": 13.874}, "sites": [["Li", "3a", 0, 0, 0], ["Li", "3a", 0, 0, 0.4978], ["Li", "9b", 0.0001, 0.4999, 0.4984], ["Li", "9b", 0.1666, 0.8326, 0.3323], ["Ta", "3a", 0, 0, 0.7836], ["Nb", "3a", 0, 0, 0.2802], ["Nb", "9b", 0.0021, 0.5017, 0.281], ["Nb", "9b", 0.1666, 0.8334, 0.1135], ["O", "9b", 0.0222, 0.1717, 0.2171], ["O", "9b", 0.022, 0.3508, 0.7168], ["O", "9b", 0.0225, 0.6721, 0.2174], ["O", "9b", 0.0237, 0.8515, 0.7173], ["O", "9b", 0.1494, 0.4777, 0.217], ["O", "9b", 0.1497, 0.6719, 0.7173], ["O", "9b", 0.1616, 0.0185, 0.8834], ["O", "9b", 0.1615, 0.1445, 0.3839]], "relaxed_in": "r²SCAN", "starting_structure": "an ordered model of a disordered alloy, made by putting other elements into a structure from the Materials Project or the Crystallography Open Database and relaxing it with the learned potential PET-OMat"}, "ground_state": {"method": "r²SCAN", "program": "dft", "energy_above_hull_meV_per_atom": 0, "magnetic_order": "none"}, "notes_on_the_results": {"notes": ["A separate calculation of its harmonic spectrum, by frozen waves, found no imaginary mode at its own wavevectors."]}, "run_times": {"this_property": ["r²SCAN relaxation in a fixed cell, 5 runs (40 atoms, 108 k-points): from 20 s (1 step) to 55 s (6 steps) on 16 vCPUs (AMD EPYC), summing to 3.1 min.", "r²SCAN DFPT Γ-point phonons with their ground state, 3 runs (40 atoms, 3×3×3 k-mesh): 1.7 to 1.9 min each on 16 vCPUs (AMD EPYC), summing to 5.6 min.", "Together these used 2.3 vCPU-hours."]}}